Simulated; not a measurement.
{"formula": "Mg3TiO2(BO3)2", "space_group": "Pmc2_1", "property": "Seebeck coefficient against doping and temperature", "of": {"carriers": "electrons"}, "method": {"name": "Boltzmann equation at a constant relaxation time, on r²SCAN's bands with spin–orbit coupling", "program": "The DFT code and BoltzTraP2 26.3.1", "known_error": "In our only tests with gaps over 1 eV in r²SCAN, on three oxides and TiCoSb, whose gaps reach 2.2 eV, it fell short of all 14 measured coefficients, typically by a third. Our checks add no k-points between the lines that a note describes, so a value can occasionally be off by several times what they show, above all where many bands cross near an edge, as in a supercell."}, "notes": ["Each mass is that of one parabolic band with as many electrons and the same conductivity or Seebeck coefficient.", "While one sign of carrier conducts, the coefficient depends on how the relaxation time changes with energy, and not on its length. The second set of values has scattering in proportion to the density of states, which in doped crystals missed measurements by more, nearly always falling short, and sometimes had the wrong sign.", "The highest power factor is sought among the dopings of 10¹⁷ to 10²¹ per cm³ that give the coefficient the carriers' own sign, and leave the Fermi level within 0.5 eV of the gap.", "Doping only moves the Fermi level in the static crystal's bands, which is crude at 10²¹ per cm³. Phonon drag and polarons are left out, and whether the crystal can be so doped or so heated isn't calculated.", "The remaining notes are on the crystal's structure and ground state.", "The gap in r²SCAN is typically 20 to 30% too narrow, by our tests."], "caution": "Some of these results are doubtful; see the notes after them.", "structure": {"cell": {"a": 3.091, "b": 9.391, "c": 9.288}, "sites": [["Mg", "2a", 0, 0.0697, 0], ["Mg", "2a", 0, 0.3205, 0.4737], ["Mg", "2b", 0.5, 0.4355, 0.2045], ["Ti", "2b", 0.5, 0.184, 0.7091], ["B", "2a", 0, 0.3808, 0.9302], ["B", "2b", 0.5, 0.121, 0.2728], ["O", "2a", 0, 0.1299, 0.6026], ["O", "2a", 0, 0.2464, 0.8582], ["O", "2a", 0, 0.3833, 0.0746], ["O", "2a", 0, 0.4971, 0.3496], ["O", "2b", 0.5, 0.007, 0.8521], ["O", "2b", 0.5, 0.1114, 0.1278], ["O", "2b", 0.5, 0.2501, 0.3427], ["O", "2b", 0.5, 0.3555, 0.6241]], "relaxed_in": "r²SCAN", "starting_structure": "a calculated one from the Materials Project"}, "values": {"net_doping_per_cm3": [1e+18, 1e+19, 1e+20, 1e+21], "seebeck_coefficient_microvolt_per_K": {"300 K": [-704, -506, -308, -110], "600 K": [-754, -555, -356, -156], "900 K": [-789, -590, -392, -192]}, "seebeck_coefficient_with_scattering_by_density_of_states_microvolt_per_K": {"300 K": [-686, -487, -289, -94], "600 K": [-739, -541, -342, -142], "900 K": [-776, -578, -379, -180]}, "seebeck_coefficient_by_axis_microvolt_per_K": {"a": {"300 K": [-708, -510, -311, -114], "600 K": [-756, -558, -359, -158], "900 K": [-791, -593, -394, -195]}, "b": {"300 K": [-607, -409, -209, -2], "600 K": [-695, -497, -299, -113], "900 K": [-772, -573, -376, -191]}, "c": {"300 K": [-683, -484, -285, -78], "600 K": [-729, -530, -332, -128], "900 K": [-762, -563, -364, -162]}}, "conductivity_over_relaxation_time_1e18_per_ohm_m_s": {"300 K": [0.0047, 0.047, 0.46, 3.9], "600 K": [0.0028, 0.028, 0.27, 2.3], "900 K": [0.0017, 0.017, 0.17, 1.5]}, "conductivity_over_relaxation_time_by_axis_1e18_per_ohm_m_s": {"a": {"300 K": [0.012, 0.12, 1.2, 11], "600 K": [0.0076, 0.076, 0.75, 6.4], "900 K": [0.0047, 0.047, 0.46, 4.1]}, "b": {"300 K": [0.0001, 0.001, 0.0089, 0.032], "600 K": [3.1e-05, 0.00031, 0.0029, 0.018], "900 K": [1.6e-05, 0.00016, 0.0015, 0.012]}, "c": {"300 K": [0.0016, 0.016, 0.15, 1.1], "600 K": [0.00077, 0.0077, 0.075, 0.58], "900 K": [0.00042, 0.0042, 0.041, 0.34]}}, "fermi_level_above_the_conduction_band_bottom_eV": {"300 K": [-0.16, -0.1, -0.04, 0.04], "600 K": [-0.37, -0.26, -0.14, 0.0], "900 K": [-0.61, -0.43, -0.25, -0.07]}, "conductivity_mass_in_electron_masses": {"300 K": [6.0, 6.0, 6.1, 7.1], "600 K": [10, 10, 10, 12], "900 K": [17, 17, 17, 19]}, "seebeck_mass_in_electron_masses": {"300 K": [5.1, 5.1, 5.0, 4.1], "600 K": [3.7, 3.7, 3.7, 3.2], "900 K": [3.3, 3.3, 3.3, 3.0]}, "highest_power_factor_over_relaxation_time_1e10_W_per_m_K2_s": {"300 K": 6.2, "600 K": 6.1, "900 K": 5.5}, "doping_at_that_power_factor_per_cm3": {"300 K": 4e+20, "600 K": 6e+20, "900 K": 9e+20}, "seebeck_coefficient_at_that_power_factor_microvolt_per_K": {"300 K": -186, "600 K": -196, "900 K": -202}, "gap_of_these_bands_eV": 2.81}, "ground_state": {"method": "r²SCAN", "program": "dft", "energy_above_hull_meV_per_atom": 10, "magnetic_order": "none"}, "notes_on_the_results": {"notes": ["The electrons are so heavy that they may hop rather than move in bands, which the calculation assumes.", "The bands have a gap of 2.81 eV, against a gap of 2.81 eV without spin–orbit coupling.", "Within 0.3 eV of their bottom, the conduction bands have minima at the zone-boundary point k = (0, 0.5, 0) (one valley), at the zone-boundary point k = (0, 0.5, 0.5) (one valley, in one spin–orbit branch, 0.04 eV higher), at the zone-boundary point k = (0, 0, 0.5) (one valley, in one spin–orbit branch, 0.04 eV higher), at the zone-boundary point k = (0.5, 0.5, 0) (one valley, 0.26 eV higher) and further off at other points. Here k is in the reciprocal axes of the conventional cell. Valleys with a barrier of under 15 meV between them count as one. Where the coupling parts the spins, a valley that is named for a point may lie beside it. Where two bands cross, the interpolation can make the crossing look like a valley.", "The sums count the calculated bands' states within 1.2 eV of the band edges, with BoltzTraP2's limit on the Fermi function's argument (fd._FD_XMAX) set to 60. For the second set, our script finds the mean squared velocity at each energy in bins of 0.005 meV, on up to eight randomly shifted k-meshes.", "BoltzTraP2 interpolated the bands from 294 k-points that symmetry leaves distinct, and misses further points near the edges by about 1 meV. The crystal's lattice planes lie up to 9.4 Å apart, so each k-point near a band edge was put on a line of 12 across the zone, at right angles to those planes. As a check, the sums were repeated with lines of half as many, and with a Fourier series that is smoother from one line to the next, each time with other random shifts. That changes the given tables of Seebeck coefficients and conductivities by 4% or less, with a coefficient's size taken as at least 86 μV/K and at most 500.", "The values without an axis are for grains of all orientations side by side. It can conduct under 5% as well along b as it does at best, so the coefficient there is of little use."]}, "run_times": {"this_property": ["r²SCAN+SOC single point with band energies, 2 runs (28 atoms, 32 k-points): 60 s (bands at 36 k-points) and 74 s (bands at 89 k-points) on 16 vCPUs (Intel Xeon).", "r²SCAN+SOC single point with band energies, 2 runs (28 atoms, 32 k-points): 3.0 min (bands at 103 k-points) and 3.5 min (bands at 104 k-points) on 16 vCPUs (Intel Xeon).", "BoltzTraP2, band interpolation and Boltzmann transport, 3 runs (28 atoms, 36 bands): from 29 s to 37 s (both of those: 294 irreducible k-points) on 4 vCPUs (AMD EPYC), summing to 1.7 min.", "BoltzTraP2, band interpolation and search for valleys (28 atoms, 36 bands, 93 irreducible k-points): 2 s on 4 vCPUs (AMD EPYC).", "Together these used 2.4 vCPU-hours."]}}